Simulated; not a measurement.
{"material": "Cmcm Pd₃S(110) on I4/mmm TaNi₂(001)", "family": "joints between two conductors", "design": {"substrate": "TaNi2", "film": "Pd3S", "fit": 1}, "method": "One abrupt interface between two stoichiometric slabs in vacuum, at 0 K, with the film strained to the substrate. Indices are on the axes of each space group's standard setting. Each crystal was relaxed beforehand in r²SCAN+rVV10 in VASP. The learned potential PET-MAD ranked its faces and endings, and with D3 chose the arrangement, and but for magnetic metals and some other magnets set the film's thinning and inner displacements and each slab's far face, which DFT holds as they are. r²SCAN+rVV10 in our DFT code (PAW, 480 eV, dipole correction) relaxed up to 6 Å on each side of the interface, and the same atoms of each slab alone, for up to three pairs of endings. The values are those of the pair with the highest work of separation less the cost of its two cuts, which is the potential's less what the bare slabs gain in DFT.", "check_against_measurements": {"summary": "The works were compared with published values for 30 pairs. The 6 pairs of solid elements, whose values rest on estimated surface energies, were 0.27 J/m² off (root mean square), but the 24 of a metal on a carbide, nitride or boride, mostly measured as liquid drops and then raised by 28% (the median by which the solid metals' calculated surface energies exceed their liquids' measured surface tensions), were 1.3 J/m² too high on average, and their differences hardly beat predicting none (1.15 against 1.26 J/m²). The work functions of 41 faces, nearly all of elements, were 0.31 eV off, and 0.11 eV too low on average. Works between other compounds, and the distance, are unchecked. About a fifth of the library was added after this comparison: most of its magnets, ordered alloys and semimetals, every crystal of over 24 atoms, and those with Pr, Nd or a noble gas.", "properties": {"work of separation": {"bar": "missed, with an error in a change of 1.18 J/m², against a bar of 0.45 and 1.44 for predicting no change", "least_change_taken_as_resolved": "1.45 J/m²"}, "contact potential": {"bar": "missed, with an error in a change of 0.41 eV, against a bar of 0.30 and 0.82 for predicting no change", "least_change_taken_as_resolved": "0.45 eV"}}}, "warnings": ["Nothing tests how far the two crystals would react in time, or whether this interface could be grown. Other faces, endings or oxygen contents can give very different values."], "caution": "Some of these results are doubtful; see the notes after them.", "substrate": {"formula": "TaNi2", "space_group": "I4/mmm", "lattice_lengths_A": [3.135, 3.135, 7.807], "face": "(001)", "cells_in_the_ending": 1, "outer_planes_before_relaxing": "Ni, Ta at 1.3 Å, Ni at 2.6 Å", "on_the_relaxed_bare_face": "each element's outermost atom lies at a depth of 0.0 Å for Ni and 1.2 Å for Ta", "bare_work_function_eV": 5.21}, "film": {"formula": "Pd3S", "space_group": "Cmcm", "lattice_lengths_A": [7.367, 5.358, 6.299], "face": "(110)", "cells_in_the_ending": 1, "outer_planes_before_relaxing": "Pd, Pd at 0.3 Å, S at 1.0 Å, Pd at 1.7 Å", "on_the_relaxed_bare_face": "each element's outermost atom lies at a depth of 0.0 Å for S and 0.2 Å for Pd", "note": "The lattice lengths are the unstrained crystal's, and the bare levels the strained film's.", "bare_work_function_eV": 5.2}, "fit": "2 cells of Pd₃S(110) on 6 of TaNi₂(001), with [001] along [010], in 59.0 Å² and 102 atoms; the film is strained by +3.2% and −0.5% in the plane and −1.1% along its normal", "values": {"work_of_separation_J_per_m2": 4.01, "shortest_distance_across_A": 2.25, "contact_potential_eV": -0.01}, "standard_errors": {}, "definitions": {"work_of_separation_J_per_m2": "The energy to part the interface into two relaxed slabs, with the film still strained.", "shortest_distance_across_A": "The shortest distance between an atom of the substrate and one of the film.", "contact_potential_eV": "The film's work function less the substrate's, on the bare faces that join."}, "search": ["the learned potential PET-MAD, with D3's dispersion, relaxed 30 placings of 3 pairs of endings, and has a work of separation of 4.28 J/m² for this one", "TaNi₂ ends, before relaxing and in one cell of its face, in Ni, Ta at 1.3 Å, Ni at 2.6 Å", "Pd₃S ends, before relaxing and in one cell of its face, in Pd, Pd at 0.3 Å, S at 1.0 Å, Pd at 1.7 Å"], "other_endings": ["in the same DFT with Pd₃S ending in Pd, S at 0.6 Å, Pd at 1.3 Å, Pd₂ at 2.0 Å, which ranks 0.45 J/m² behind: contact potential −0.27 eV and work of separation 3.47 J/m², with a bare work function of 4.94 eV for Pd₃S and S–Ni nearest across (its joined cell's furthest atom, of Pd, moved 1.46 Å; less sure, for a rearranged joined cell)", "in the same DFT with Pd₃S ending in S, Pd at 0.7 Å, Pd₂ at 1.3 Å, Pd at 2.0 Å, which ranks 0.63 J/m² behind: contact potential +0.25 eV and work of separation 3.41 J/m², with a bare work function of 5.46 eV for Pd₃S and S–Ni nearest across (its joined cell's furthest atom, of Pd, moved 0.61 Å)"], "bonding": "shortest distance across 2.25 Å (S–Ni, the film's atom first); contacts within 1.17 times their covalent radii and 0.7 Å of both atoms' shortest: S–Ni 6.8 per nm² at 2.25–2.33 Å, Pd–Ni 32.2 per nm² at 2.43–3.02 Å, S–Ta 3.4 per nm² at 2.57–2.67 Å, Pd–Ta 6.8 per nm² at 2.69–2.85 Å", "structure": {"cell_A": [[6.27, 0.0, 0.0], [0.0, 9.404, 0.0], [0.0, 0.0, 38.4]], "symbols": "Ni Ta Ni Ni Ta Ni Ni Ta Ni Ni Ta Ni Ni Ta Ni Ni Ta Ni Ni Ta Ni Ni Ta Ni Ni Ta Ni Ni Ta Ni Ni Ta Ni Ni Ta Ni Ni Ta Ni Ni Ta Ni Ni Ta Ni Ni Ta Ni Ni Ta Ni Ni Ta Ni S Pd Pd Pd Pd S Pd Pd S Pd Pd Pd Pd S Pd Pd S Pd Pd Pd Pd S Pd Pd S Pd Pd Pd Pd S Pd Pd S Pd Pd Pd Pd S Pd Pd S Pd Pd Pd Pd S Pd Pd", "substrate_atoms": 54, "positions_from_the_learned_potential_A": [[1.56, 1.57, 7.53], [6.27, 9.4, 8.75], [1.57, 1.57, 10.11], [6.27, 0.0, 11.37], [1.57, 1.57, 12.68], [3.13, 3.14, 13.96], [1.5, 1.55, 15.25], [6.27, 0.01, 16.68], [1.73, 1.54, 17.75], [1.56, 4.7, 7.53], [6.27, 3.13, 8.75], [1.57, 4.7, 10.11], [6.27, 3.14, 11.37], [1.57, 4.7, 12.68], [3.14, 6.28, 14.0], [1.52, 4.73, 15.29], [0.0, 3.11, 16.64], [1.72, 4.74, 17.87], [1.56, 7.84, 7.53], [6.27, 6.27, 8.75], [1.57, 7.84, 10.11], [6.27, 6.27, 11.37], [1.57, 7.84, 12.68], [3.13, 9.38, 13.97], [1.51, 7.82, 15.31], [0.01, 6.27, 16.59], [1.71, 7.84, 17.94], [4.7, 1.57, 7.53], [3.13, 9.4, 8.75], [4.7, 1.57, 10.11], [3.13, 0.0, 11.37], [4.7, 1.57, 12.68], [0.01, 3.15, 13.99], [4.76, 1.55, 15.24], [3.12, 9.38, 16.51], [4.48, 1.54, 17.7], [4.7, 4.7, 7.53], [3.13, 3.13, 8.75], [4.7, 4.7, 10.11], [3.13, 3.14, 11.37], [4.7, 4.7, 12.68], [6.26, 6.28, 13.97], [4.75, 4.71, 15.29], [3.12, 3.15, 16.48], [4.59, 4.66, 17.85], [4.7, 7.84, 7.53], [3.13, 6.27, 8.75], [4.7, 7.84, 10.11], [3.13, 6.27, 11.37], [4.7, 7.84, 12.68], [0.0, 9.38, 13.98], [4.77, 7.84, 15.31], [3.16, 6.29, 16.59], [4.59, 7.91, 17.92], [3.47, 0.69, 30.87], [0.32, 8.94, 30.13], [1.92, 1.83, 29.59], [5.0, 1.83, 29.58], [3.46, 8.82, 28.99], [0.33, 7.53, 28.32], [0.34, 0.41, 27.59], [3.46, 1.66, 27.25], [3.47, 8.63, 26.65], [0.33, 7.38, 26.01], [1.9, 0.28, 25.32], [5.03, 0.28, 25.32], [3.46, 7.32, 24.65], [0.36, 1.38, 24.08], [0.32, 8.34, 23.35], [3.2, 0.1, 22.92], [3.2, 7.24, 22.35], [5.55, 1.15, 22.07], [1.55, 7.93, 20.92], [4.76, 8.11, 20.91], [3.12, 0.21, 19.4], [0.03, 8.69, 19.22], [6.18, 6.23, 19.31], [3.22, 6.23, 19.38], [3.47, 5.4, 30.87], [0.32, 4.23, 30.13], [1.92, 6.54, 29.59], [5.0, 6.54, 29.58], [3.46, 4.12, 28.99], [0.33, 2.83, 28.32], [0.34, 5.11, 27.59], [3.46, 6.37, 27.25], [3.47, 3.93, 26.65], [0.33, 2.67, 26.01], [1.9, 4.98, 25.32], [5.03, 4.98, 25.32], [3.46, 2.61, 24.65], [0.34, 6.09, 24.11], [0.53, 3.56, 23.26], [3.31, 4.92, 22.82], [3.62, 2.57, 22.41], [5.88, 5.95, 22.04], [1.81, 1.85, 21.3], [5.0, 3.68, 20.94], [1.58, 4.53, 20.78], [0.06, 3.86, 19.06], [6.17, 1.56, 19.47], [3.13, 3.01, 19.23]], "relaxed_positions_A": [[1.56, 1.57, 7.53], [6.27, 9.4, 8.75], [1.57, 1.57, 10.11], [6.27, 0.0, 11.37], [1.57, 1.57, 12.68], [3.13, 3.14, 13.96], [1.52, 1.56, 15.25], [6.27, 0.02, 16.67], [1.68, 1.56, 17.76], [1.56, 4.7, 7.53], [6.27, 3.13, 8.75], [1.57, 4.7, 10.11], [6.27, 3.14, 11.37], [1.57, 4.7, 12.68], [3.14, 6.28, 14.0], [1.51, 4.73, 15.29], [-0.0, 3.11, 16.63], [1.7, 4.76, 17.85], [1.56, 7.84, 7.53], [6.27, 6.27, 8.75], [1.57, 7.84, 10.11], [6.27, 6.27, 11.37], [1.57, 7.84, 12.68], [3.13, 9.39, 13.97], [1.51, 7.82, 15.31], [0.0, 6.28, 16.6], [1.72, 7.83, 17.92], [4.7, 1.57, 7.53], [3.13, 9.4, 8.75], [4.7, 1.57, 10.11], [3.13, 0.0, 11.37], [4.7, 1.57, 12.68], [0.01, 3.15, 13.99], [4.75, 1.56, 15.24], [3.12, 9.39, 16.5], [4.49, 1.56, 17.68], [4.7, 4.7, 7.53], [3.13, 3.13, 8.75], [4.7, 4.7, 10.11], [3.13, 3.14, 11.37], [4.7, 4.7, 12.68], [6.26, 6.28, 13.98], [4.76, 4.7, 15.28], [3.11, 3.16, 16.48], [4.61, 4.66, 17.81], [4.7, 7.84, 7.53], [3.13, 6.27, 8.75], [4.7, 7.84, 10.11], [3.13, 6.27, 11.37], [4.7, 7.84, 12.68], [0.01, 9.38, 13.99], [4.76, 7.85, 15.3], [3.16, 6.29, 16.59], [4.59, 7.92, 17.89], [3.5, 0.66, 30.89], [0.35, 8.9, 30.15], [1.96, 1.8, 29.6], [5.04, 1.8, 29.59], [3.5, 8.79, 29.0], [0.37, 7.5, 28.34], [0.37, 0.37, 27.6], [3.49, 1.63, 27.26], [3.5, 8.6, 26.67], [0.36, 7.34, 26.02], [1.93, 0.24, 25.33], [5.07, 0.25, 25.33], [3.5, 7.28, 24.67], [0.4, 1.36, 24.12], [0.37, 8.34, 23.35], [3.2, 0.06, 22.92], [3.27, 7.17, 22.33], [5.55, 1.16, 22.15], [1.6, 7.9, 20.91], [4.77, 8.16, 20.89], [3.14, 0.22, 19.35], [0.07, 8.68, 19.23], [6.19, 6.25, 19.28], [3.26, 6.2, 19.37], [3.5, 5.36, 30.89], [0.35, 4.2, 30.15], [1.96, 6.5, 29.6], [5.04, 6.5, 29.59], [3.5, 4.09, 29.0], [0.37, 2.8, 28.34], [0.37, 5.07, 27.6], [3.49, 6.33, 27.26], [3.5, 3.9, 26.67], [0.36, 2.64, 26.02], [1.93, 4.95, 25.33], [5.07, 4.95, 25.33], [3.5, 2.58, 24.67], [0.38, 6.05, 24.12], [0.52, 3.56, 23.27], [3.3, 4.87, 22.88], [3.59, 2.53, 22.41], [5.84, 5.98, 22.06], [1.83, 1.8, 21.24], [4.95, 3.69, 20.97], [1.57, 4.54, 20.81], [0.03, 3.88, 19.09], [6.08, 1.55, 19.52], [3.12, 3.04, 19.2]], "largest_force_eV_per_A": 0.049}, "notes_on_the_results": {"warnings": ["The joined cell has rearranged, moving an atom of Pd in Pd₃S by 2.4 Å, and another search could end elsewhere.", "The crystals have begun to react or mix, and the values include that. These atoms have lost at least half of their shortest bonds to their own crystal, and are bonded to the other: 1 Pd of Pd₃S (from S to Ni).", "Alone, the slab of Pd₃S has rearranged, moving an atom of Pd by 2.7 Å. Its bare levels are that slab's, and the work is measured against it."]}, "run_times": ["structure search with the learned potential PET-MAD and D3 (102 atoms): 230 s on 16 vCPUs (AMD EPYC).", "r²SCAN+rVV10 relaxation of a slab in our DFT code, 7 runs (48 to 102 atoms): 105 to 1,088 s each on 16 vCPUs (Intel Xeon).", "r²SCAN+rVV10 single point of a slab in our DFT code, 7 runs (48 to 102 atoms): 81 to 508 s each on 16 vCPUs (Intel Xeon)."]}